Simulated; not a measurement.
{"step": "Hf(HCl)CpN* → HfCpN* + HCl*", "abbreviations": {"Cp": "cyclopentadienyl, C5H5"}, "face": "HfN(100)", "about": "Part of a network of reactions for the thermal atomic layer deposition of HfN on itself. The slab was cut from the crystal at rev-vdW-DF2's lattice (a = 4.529 Å), and is 6.9 Å thick, with its lowest 50% of atoms held and Hf and N outermost. In rev-vdW-DF2 it had the lowest surface energy of 6 endings with the film's own formula, of 6 low-index faces that aren't polar, each in its smallest cell. In rev-vdW-DF2's tests of this slab with Cl, CO and an adatom, a finer k-mesh than the energies' moved an energy of adsorption by up to 0.02 eV (1.1%), a wider cell (where the site was the same) by 0.01 eV (0.6%), and more held layers by 0.07 eV (3.0%), where the percentages are of those energies' mean size. Its low work function can bring the program's warning of density in the vacuum, but 7.5 Å more vacuum moved the energies of NH₃, NH₂ and Br by at most 0.001 eV (0.1% of their binding). Vibrations are taken on a rigid slab, so by the reduced mass the stretch of a bond to one of its N, other than H's, can be a quarter or more too low.", "method": "Plane-wave PAW DFT in our DFT code. rev-vdW-DF2 made the structures and vibrations, from starts that learned potentials proposed, and r²SCAN+rVV10, optB88-vdW and RPBE are single points on those structures. optB88-vdW is close kin to rev-vdW-DF2, so their agreement shows little, and RPBE has no dispersion, so it binds large fragments too weakly. A star marks what is adsorbed. Each fragment is alone in its cell on a clean face, where a film that grows is crowded and rough. Energies are electronic, with no zero-point energy unless they say so. The slab is Hf40N40, with its lowest 40 atoms held, in a cell of 1.03 nm² by 25 Å, with a dipole correction. Its k-mesh is 2×2 shifted for structures and 3×3 for energies, which are extrapolated from a Gaussian smearing of 0.2 eV. Each energy had a search for lower electronic states. rev-vdW-DF2's also tested for a magnet, and the other methods have spin only where it found one. Wavenumbers are with the slab held still, so by the reduced mass the stretch of a bond to one of its atoms is too low, by up to about half where that atom is much the lighter. Reactants and products are each at their lowest found, and apart, from runs that aren't among those timed here. Atoms count as bonded within 1.22 times the sum of their covalent radii plus 0.1 Å, and hollows of different stacking aren't told apart.", "search": "The learned potential PET-MAD began 18 scans and 40 guesses with the bonds half made, and refined the lowest, which it also tried at 24 other places. Another learned potential climbed from 32 copies of the lowest tops. DFT tried 2 of the lowest paths, and a lower one may exist. Moves between sites and conformers are taken to be faster than the step. One calculator jumped between all these structures, which is the likely cause of any warning on its trajectory's energy.", "known_errors": ["Against 15 barriers of small molecules on Ru, Rh, Ir and NiAl, derived from measurements (three are those of functionals that match molecular beams, one of them RPBE), the mean absolute error was 0.41 eV (46% of the mean size) in rev-vdW-DF2, 0.50 (55%) in r²SCAN+rVV10, 0.35 (39%) in optB88-vdW and 0.16 (18%) in RPBE. On average rev-vdW-DF2 put the 7 from the gas 0.56 eV (77%) too low, the 5 splittings on the surface 0.29 eV (31%) too low and the 3 recombinations 0.28 eV (22%) too high. In rev-vdW-DF2, 29 differences between them of over 0.2 eV (0.87 on average) were 58% off, and 86% had the right sign. So rev-vdW-DF2 missed our pass mark (0.2 eV and 25%, with differences under 50% off and 85% right in sign). RPBE met it. Trends between faces are barely tested. No measured case had a halogen, a precursor or a large ligand, or was on Mo or a silicide.", "In all 26 whole reactions that were checked against tabulated enthalpies (of metal halides, carbonyls and RuO₄), all four methods put the way from the gaseous precursor to the film too far uphill, by a mean 1.6 to 1.9 eV a molecule (47% to 57% of the mean size). Their spread doesn't show this error, and how it's shared among the steps is unknown.", "A random 162 steps were searched again on PET-MAD alone, about three times as hard and from another seed. In rev-vdW-DF2 its top was over 0.1 eV lower (about 14% of a typical barrier) in 24, and that much higher in 11. Only 10 of the lower ones were converged saddles that lead to the products, and those were at most 0.5 eV lower.", "As a test of the program alone, VASP made r²SCAN+rVV10 single points on the same structures for 1099 steps of smaller fragments without spin. Its barriers differed from our DFT code's by a mean 0.004 eV (0.6% of their mean size), and by at most 0.03."], "outcome": "On the lowest proposed path DFT found no saddle, and its start relaxed straight to the products. The top is no stationary point: DFT relaxed it with its reacting coordinates held where PET-MAD's path was highest, and with springs on any other bond within the adsorbate that was about to part. Its distances from the slab were held too, as a first relaxation slid away from that point or was otherwise unsound.", "in_rev-vdW-DF2": {"apart": {"HfCpN*": "Hf to 4 Hf and 1 N; C to 1 Hf; N to 1 Hf"}, "along_the_path": {"top": {"eV_against_the_top_on_the_structures_mesh": 0.0, "parting_Hf1–Cl12_Å": 3.15, "bonded": "Hf to 4 Hf and 1 N; C to 1 Hf; N to 1 Hf"}, "after": {"eV_against_the_top_on_the_structures_mesh": -3.83, "parting_Hf1–Cl12_Å": 5.02, "bonded": "Hf to 4 Hf and 1 N; C to 1 Hf; Cl to 1 Hf; H to 1 Hf; N to 1 Hf"}}, "at_the_top": {"bonds_to_the_slab_Å": {"Hf1–N(s)": [2.2], "Hf1–Hf(s)": [2.99, 3.16, 3.37, 3.38], "C10–Hf(s)": [2.79], "N14–Hf(s)": [1.95]}, "own_bonds_Å": {"Hf1–C2": 2.5, "Hf1–C4": 2.51, "C2–C4": 1.42, "Hf1–C6": 2.58, "C4–C6": 1.42, "Hf1–C8": 2.65, "C6–C8": 1.41, "Hf1–C10": 2.58, "C2–C10": 1.44, "C8–C10": 1.43, "Hf1–Cl12": 3.15, "Cl12–H13": 1.31, "Hf1–N14": 1.92}, "bader_charge_e": -0.62, "bader_charges_e": {"Hf1": 1.62, "C2": -0.2, "C4": -0.15, "C6": -0.15, "C8": -0.13, "C10": -0.27, "Cl12": -0.31, "N14": -1.45}, "work_function_eV": {"clean": 2.87, "with_it": 3.09}, "d_band_centre_of_the_bonded_atoms_when_clean_eV": 1.44, "moment_of_the_cell_μB": 0.87, "largest_move_of_a_slab_atom_Å": 0.37, "wavenumbers_cm-1": "55i 24 40 46 64 87 96 113 125 185 221 240 270 276 360 586 591 634 723 729 749 759 804 820 852 862 958 981 1032 1051 1093 1219 1312 1339 1395 1407 2635 2982 3111 3126 3136 3146", "structure_Å": "Hf1 0.00 0.00 2.21; C2 0.63 -2.28 3.02; H3 0.20 -3.19 2.59; C4 0.14 -1.58 4.16; H5 -0.80 -1.77 4.66; C6 1.08 -0.56 4.49; H7 0.98 0.16 5.29; C8 2.17 -0.65 3.59; H9 3.06 -0.03 3.59; C10 1.89 -1.70 2.65; H11 2.67 -2.19 2.05; Cl12 -0.30 2.83 3.56; H13 0.57 3.58 4.18; N14 -1.78 0.71 2.14; Hf(s) 2.12 -1.26 -0.09; Hf(s) -0.98 -2.29 -0.08; Hf(s) 1.10 1.88 -0.08; Hf(s) -2.07 0.84 0.22; N(s) 0.04 -0.21 0.02"}}, "notes": ["Hf(HCl)CpN* has no energy, as it relaxed to HfHCpN* + Cl*.", "HCl* has no energy, as it relaxed to Cl* + H*.", "Past the top further bonds part, to give HfHCpN* + Cl*, so the path doesn't end at the equation's products, and any backward rate follows only from detailed balance."], "run_times": ["a search for a fragment's poses with the learned potential PET-MAD (94 atoms): 1,493 s on 16 vCPUs (Intel Xeon).", "a search for a step's saddles with the learned potential PET-MAD (94 atoms): 2,146 s on 16 vCPUs (AMD EPYC).", "rev-vdW-DF2 search for a saddle and its ends in our DFT code, with the learned potential PET-MAD choosing the steps, 2 runs (94 atoms): 7,493 to 7,953 s each on 16 vCPUs (Intel Xeon).", "rev-vdW-DF2 relaxation of a slab in our DFT code (80 atoms): 41 s on 16 vCPUs (AMD EPYC).", "rev-vdW-DF2 single point on a slab in our DFT code, with a search for lower electronic states, 3 runs (80 to 94 atoms): 50 to 1,978 s each on 16 vCPUs (AMD EPYC, Intel Xeon).", "r²SCAN+rVV10 single point on a slab in our DFT code, with a search for lower electronic states, 2 runs (80 to 94 atoms): 185 to 1,248 s each on 16 vCPUs (AMD EPYC, Intel Xeon).", "optB88-vdW single point on a slab in our DFT code, with a search for lower electronic states, 2 runs (80 to 94 atoms): 68 to 797 s each on 16 vCPUs (AMD EPYC, Intel Xeon).", "RPBE single point on a slab in our DFT code, with a search for lower electronic states, 2 runs (80 to 94 atoms): 60 to 526 s each on 16 vCPUs (AMD EPYC, Intel Xeon).", "searches for saddles and their ends with a learned potential, and not DFT (94 atoms): 56 s on one shared H100.", "rev-vdW-DF2 relaxation of a held top in our DFT code, with the learned potential PET-MAD choosing the steps, 2 runs (94 atoms): 223 to 550 s each on 16 vCPUs (AMD EPYC, Intel Xeon).", "rev-vdW-DF2 force constants of an adsorbate by finite differences in our DFT code, 3 runs (94 atoms): 994 to 3,018 s each on 16 vCPUs (AMD EPYC, Intel Xeon)."]}